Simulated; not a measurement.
{"formula": "Ba2AgAu6Bi", "space_group": "C2/m", "property": "electric field gradients and quadrupole couplings", "method": {"name": "r²SCAN", "program": "dft", "known_error": "These runs use's own PAW data, which differ from the ground state's."}, "notes": ["Spin–orbit coupling is left out, which can move the gradients at and beside Au and Bi. In our tests it moved some heavy elements' by next to nothing, and Bi's in Bi₂Se₃ by over half."], "caution": "Some of these results are doubtful; see the notes after them.", "values": {"sites": {"Ba": {"Vzz_1e21_V_per_m2": -1.31, "asymmetry": 0.19, "isotope": "137Ba", "quadrupole_coupling_size_MHz": 7.46, "highest_NQR_line_MHz": 3.75}, "Ag": {"Vzz_1e21_V_per_m2": -12.9, "asymmetry": 0.25}, "Au1": {"Vzz_1e21_V_per_m2": -18.6, "asymmetry": 0.23, "isotope": "197Au", "quadrupole_coupling_size_MHz": 246, "highest_NQR_line_MHz": 124}, "Au2": {"Vzz_1e21_V_per_m2": -23.7, "asymmetry": 0.24, "isotope": "197Au", "quadrupole_coupling_size_MHz": 313, "highest_NQR_line_MHz": 158}, "Bi": {"Vzz_1e21_V_per_m2": 66.2, "asymmetry": 0.86, "Vzz_axis": "at 34° to its shortest bond (to Au)", "isotope": "209Bi", "quadrupole_coupling_size_MHz": 676, "highest_NQR_line_MHz": 106}}}, "structure": {"cell": {"a": 13.587, "b": 5.532, "c": 9.785, "beta": 133.45}, "sites": [["Ba", "4i", 0.4634, 0, 0.2081], ["Ag", "2a", 0, 0, 0], ["Au", "4i", 0.1701, 0, 0.4133], ["Au", "8j", 0.2374, 0.2514, 0.2365], ["Bi", "2c", 0, 0, 0.5]], "relaxed_in": "r²SCAN", "starting_structure": "a calculated one from the Alexandria database"}, "ground_state": {"method": "r²SCAN", "program": "dft", "energy_above_hull_meV_per_atom": 118, "magnetic_order": "none"}, "notes_on_the_results": {"notes": ["The gradients are for atoms at rest. Vzz is the tensor's principal value of largest size. A coupling is the size of eQVzz/h, for the isotope's tabulated quadrupole moment Q (Stone, IAEA, INDC(NDS)-0833, 2021, and for Bi arXiv:2503.19488). A site's number counts its element's sites in the structure's order.", "By Löwdin's projections in the DFT code, Bi's p orbital along the axis of Vzz holds 1.04 electrons, and the two across it 1.28 each on average. These counts move charge from anions to cations, so they compare only between sites with like neighbours, and to about 0.03 electron. In our tests such counts followed large changes of a gradient, but not always those of about 10%.", "The gradient at Au1 and Au2 is less sure than the known error says. Those of linear gold(I) were 11 to 38% too small, and those of square-planar gold(III) up to 1.9 mm/s off, most of all where the measured one is near zero.", "At Ba, Ag, Au1 and Au2, a coarser mesh of k-points may change the gradient by up to a quarter, or by 0.04 × 10²¹ V/m² where it is small.", "Where the asymmetry is near 1, Vzz's sign and axis say little."]}, "run_times": {"this_property": ["r²SCAN single point with electric field gradients (10 atoms, 1,440 k-points): 97 s on 16 vCPUs (Intel Xeon).", "r²SCAN single point with electric field gradients on a coarser k-mesh as a check (10 atoms, 768 k-points): 89 s on 16 vCPUs (Intel Xeon).", "r²SCAN single point (10 atoms, 375 k-points): 22 s on 16 vCPUs (Intel Xeon).", "Together these used 55 vCPU-minutes."]}}